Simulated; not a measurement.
{"formula": "RbAuGeSe3", "space_group": "C2/m", "property": "refractive index and optical absorption", "method": {"name": "r²SCAN+rVV10 by independent particles, moved to HSE06's gap, without excitons, local fields, phonons or spin–orbit coupling", "program": "dft", "known_error": "In our tests on 54 crystals with direct gaps over 1.2 eV, it missed the refractive index measured below the gap by 3% on average, while Abbe numbers were about a quarter too high, and absorption near the edge was often only half the measured."}, "notes": ["If p, d or f levels of Au form a band edge, spin–orbit coupling mixes them, which can brighten a weak or forbidden transition, though not one that parity forbids, and can shrink the spread between polarisations.", "The onsets share the error of HSE06's gap. In our tests on 150 semiconductors to which it gave 1 to 4 eV, HSE06 missed the measured gap by 0.3 eV on average, and was up to about 1 eV too narrow in ionic ones.", "The remaining notes are on the crystal's structure and ground state.", "The gap in r²SCAN+rVV10 is typically 20 to 30% too narrow, by our tests."], "caution": "Some of these results are doubtful; see the notes after them.", "values": {"refractive_index_at_long_wavelengths": 2.4, "electronic_permittivity": 5.76, "refractive_index_at_589_nm": 2.62, "refractive_index_at_589_nm_by_polarisation": {"at 12° from a": 2.42, "at 31° from c": 2.66, "along b": 2.76}, "birefringence_at_long_wavelengths": 0.213, "birefringence_at_589_nm": 0.343, "abbe_number": null, "onset_of_direct_absorption_at_1_per_μm_eV": 1.9, "onset_above_band_gap_eV": 0.21, "onset_of_direct_absorption_at_10_per_μm_eV": 2.84, "direct_absorption_at_589_nm_per_μm": 1.8, "efficiency_of_an_ideal_solar_cell_0.5_μm_thick_by_direct_absorption_percent": 20.1}, "structure": {"cell": {"a": 13.469, "b": 7.494, "c": 7.622, "beta": 108.54}, "sites": [["Rb", "4i", 0.1471, 0, 0.7394], ["Au", "4g", 0, 0.2184, 0], ["Ge", "4i", 0.4236, 0, 0.6193], ["Se", "4i", 0.3892, 0, 0.2887], ["Se", "8j", 0.1372, 0.2311, 0.2955]], "relaxed_in": "r²SCAN+rVV10", "starting_structure": "a calculated one from the Alexandria database"}, "ground_state": {"method": "r²SCAN+rVV10", "program": "dft", "energy_above_hull_meV_per_atom": 14, "magnetic_order": "none"}, "notes_on_the_results": {"notes": ["Every transition is moved up by 0.62 eV, which makes the least direct gap 1.82 eV, as in HSE06. The band gap in HSE06 is 1.69 eV, and without phonons nothing is absorbed between the two.", "The transition across r²SCAN+rVV10's least direct gap, at Γ, is forbidden or nearly so: its Kane energy 2|p|²/m is under 0.01 eV. The first transition at that point whose mean Kane energy is 1 eV or more lies 1.38 eV higher.", "Some polarisation reaches 1 per μm at 1.83 eV, and at 2.74 eV all of them do, a spread of 0.91 eV. The first polarisation lies along b and the last at 46° from a, 90° apart.", "Up to 9 eV, the mean ε₂, smoothed by 0.1 eV, has peaks of 7.6 at 5.7 eV and 7.5 at 7.0 eV.", "Light of 589 nm lies above the direct gap, so the index there is the real part of a complex one, which we haven't tested and which can change fast with the wavelength. The mean index rises by 0.1912 from 656 to 486 nm, for an Abbe number of 8.5, which doesn't count, since the crystal absorbs at or near those wavelengths.", "Sunlight (AM1.5G) offers 22.7 mA/cm² above the band gap of 1.69 eV, of which a film 500 nm thick on a mirror, with no reflection at its front, absorbs 15.8 by direct transitions. With only the radiative loss of a perfect absorber with that gap, a film's efficiency would be 20.1%."]}, "run_times": {"this_property": ["HSE06 single point with band energies (12 atoms, 48 k-points, bands at 4 k-points): 45 s on 16 vCPUs (AMD EPYC).", "r²SCAN+rVV10 single point with independent-particle optics (12 atoms, 48 k-points, 154 bands, k·p interpolation between the k-points): 70 s on 4 vCPUs (AMD EPYC).", "r²SCAN+rVV10 single point with independent-particle optics (12 atoms, 48 k-points, 1 k-point for the optics, 20 empty bands): 30 s on 4 vCPUs (AMD EPYC).", "Together these used 19 vCPU-minutes."]}}